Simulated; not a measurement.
{"material": "amorphous SiO₂/largely crystalline HfO₂ with an oxide layer of 50% Al and 50% Po", "family": "dipole layers between amorphous silica and largely crystalline hafnia", "design": {"dopant": "Al", "codopant": "Po", "share": 50}, "added_cations_1e14_per_cm2": {"Al": 3.63, "Po": 3.63}, "method": "Learned potentials made this structure. NEP89 quenched the two films, and PET-MAD relaxed them, and then, with every mass set to 25 u, melted the middle of the stack at 5000 K, held it at 3200 K for 4.5 ps, cooled it to 1400 K in 9 ps and then to 100 K, and relaxed it. r²SCAN at 500 eV (PAW, Γ point, dipole correction) then relaxed it for up to 12 steps, towards 0.12 eV/Å. Atoms tagged 0 stayed where the potentials put them, and those tagged 2 moved as one body. The undoped stacks' and crystalline oxides' values were calculated beforehand in the DFT code, with the same PAW files. A threshold shift is the vacuum step of a blank, which is the same stack with a layer of HfO₂, less this stack's.", "check_against_measurements": "This method missed its check: for six elements, differences between mean shifts were 0.32 V off, where 0.25 was allowed and predicting no change gives 0.44. That supports a large change's direction, and not its size. The other quantities are unchecked. Measured with Al alone, in other stacks: +40 mV for each 10¹⁴/cm² (Suarez-Segovia et al., IEEE Electron Device Letters), and +0.12 V for 0.56 nm of its oxide (Zheng et al., IEEE Transactions on Electron Devices, 2022). No measured shift was compared for Po.", "limits": "There is no silicon channel, gate metal or fixed charge, and the layer was put at the interface by hand. The potentials have no explicit long-range electrostatics. PET-MAD's energies favour large dipoles more than r²SCAN's do, so it probably exaggerates differences between layers. The slab's free faces can set its gap. The melt's height is fixed by an assumed volume for each oxide, which the added thickness mostly repeats.", "note": "This is one small glass. Its step scatters from glass to glass by 0.6 to 1.2 V, depending on the layer, so only the mean of many is a prediction. A state's shares are as the DFT code divides it among the atoms, and another division would give other shares.", "zero_of_the_shifts": "The blank only adds HfO₂ to HfO₂, which should shift nothing, yet its vacuum step lies 0.26 ± 0.05 V from that of the stack with no layer, for an unknown cause. So the zero of these shifts is unsure by about that much, and those from the blank were mostly more negative than the measured ones.", "threshold_shift_of_all_cells_V": {"mean": -0.625, "standard_error": 0.078, "cells": 123, "mean_from_the_stack_with_no_layer": -0.358}, "r2SCAN": {"vacuum_step_hafnia_less_silica_eV": -1.225, "slab_gap_eV": 3.361, "highest_filled_state_shares": {"O": 0.95, "Si": 0.01, "Hf": 0.01, "Al": 0.04, "Po": 0.0}, "lowest_empty_state_shares": {"O": 0.49, "Si": 0.02, "Hf": 0.06, "Al": 0.0, "Po": 0.43}, "threshold_shift_V": -0.552, "largest_force_left_eV_per_angstrom": 0.095, "dopants": {"Al": {"effective_coordination_number": 4.61, "oxygen_bond_angstrom": 1.816, "share_of_its_oxygens_on_Si": 0.39, "share_of_its_oxygens_on_Hf": 0.61}, "Po": {"effective_coordination_number": 3.66, "oxygen_bond_angstrom": 2.078, "share_of_its_oxygens_on_Si": 0.53, "share_of_its_oxygens_on_Hf": 0.67}}, "Si_O_Si_bridges": 39, "oxygens_on_one_Si": 18, "O_O_bonds": 0}, "structure_from_the_learned_potentials": {"cell_angstrom": [10.5, 10.5, 30.0], "elements": "O O Si O Si Si Si O O O O Si O O O O O O O Si O Si O Si O Si Si O O Si O Si O O O O O Si O O Si O Si Si O O Si O O O O Si Si O O O Si O Si O O O O O O O O Si O Si Si O O O O O Hf O O Hf Hf Hf O O Hf O O O O O Hf O O Hf Hf Hf Hf O O O O O Hf O Hf O O O Hf O O O O O O O Hf Hf Hf Hf Hf O Hf Hf O O O O O O Hf O O Hf O O O Hf O O Hf O O O O O O Al O Po O Al O O O Po O O Al Po O Al Po O O O", "tags": "1010111001001001011010101001001001000011101110100000010011100111011000101121211111112112222112121211112112212112222211111121211111112111122111111111111111111111111111", "positions_angstrom": [[3.907, 9.325, 11.454], [4.858, 1.587, 7.938], [4.842, 6.684, 9.819], [4.294, 5.002, 7.016], [10.438, 10.474, 11.37], [2.97, 0.13, 11.372], [2.744, 6.039, 14.615], [9.667, 4.363, 6.42], [8.791, 8.791, 8.564], [1.473, 10.305, 10.862], [9.619, 6.216, 8.084], [8.195, 3.984, 7.041], [1.193, 5.547, 11.011], [8.882, 0.385, 5.469], [7.023, 5.058, 6.685], [10.438, 1.389, 12.276], [2.601, 3.229, 6.205], [10.058, 9.45, 12.513], [6.729, 4.093, 10.861], [2.325, 1.642, 6.305], [0.44, 4.426, 20.326], [7.65, 1.052, 6.315], [1.51, 10.075, 17.803], [9.894, 7.629, 8.82], [4.182, 6.273, 15.322], [5.708, 5.776, 7.273], [1.197, 8.036, 6.544], [8.073, 2.687, 13.186], [0.794, 8.129, 8.142], [0.125, 5.529, 6.99], [4.14, 10.06, 17.548], [8.999, 10.402, 8.57], [2.305, 1.253, 7.908], [3.807, 5.729, 10.606], [0.942, 1.291, 5.563], [7.701, 0.554, 7.867], [5.988, 5.991, 8.861], [3.509, 1.893, 8.815], [5.706, 7.622, 10.797], [9.053, 2.822, 10.75], [2.659, 5.373, 11.69], [0.524, 9.231, 5.692], [5.342, 8.699, 11.944], [6.884, 7.293, 17.119], [2.873, 0.659, 12.949], [8.339, 3.732, 8.638], [3.304, 0.262, 14.53], [3.242, 3.494, 8.825], [4.696, 9.592, 7.381], [5.389, 7.23, 6.611], [7.774, 2.646, 6.262], [4.857, 0.524, 6.68], [4.173, 8.086, 7.289], [9.007, 5.378, 10.782], [3.883, 7.493, 8.783], [3.593, 0.827, 5.696], [8.238, 4.102, 10.202], [2.304, 4.464, 15.0], [10.264, 6.257, 11.373], [1.544, 5.079, 7.65], [6.196, 0.616, 5.782], [7.04, 4.926, 14.197], [3.559, 1.252, 10.319], [10.145, 7.561, 10.405], [0.556, 6.672, 5.924], [9.424, 0.202, 10.118], [8.062, 0.023, 14.364], [10.387, 0.167, 6.049], [2.803, 8.039, 6.428], [2.924, 4.26, 7.42], [9.408, 2.621, 12.271], [10.269, 0.291, 7.66], [5.103, 2.759, 21.142], [8.495, 0.906, 21.717], [6.123, 4.526, 22.707], [2.744, 1.05, 19.998], [1.848, 6.272, 23.684], [5.008, 6.328, 21.301], [6.696, 5.657, 17.197], [1.552, 6.211, 19.875], [0.639, 4.67, 16.876], [6.389, 9.465, 14.446], [4.971, 3.29, 17.469], [8.553, 8.124, 21.723], [9.534, 1.023, 23.462], [9.532, 4.432, 17.942], [2.497, 9.689, 21.769], [6.122, 1.025, 22.714], [8.32, 2.773, 23.808], [3.178, 8.024, 23.645], [7.011, 6.278, 22.089], [2.63, 9.409, 15.128], [1.507, 2.95, 17.881], [1.849, 9.769, 23.687], [4.107, 8.003, 21.905], [7.012, 2.774, 22.089], [1.683, 2.859, 19.931], [8.318, 6.268, 23.804], [0.21, 3.028, 15.584], [4.888, 0.239, 14.581], [2.602, 1.483, 15.378], [7.784, 2.74, 20.106], [9.535, 4.524, 23.449], [2.319, 8.153, 19.591], [6.002, 9.861, 18.36], [3.174, 1.021, 23.635], [0.097, 2.765, 22.746], [5.884, 4.546, 19.587], [7.012, 9.775, 22.092], [8.49, 4.555, 21.739], [2.549, 6.364, 21.774], [8.317, 9.769, 23.815], [0.096, 6.271, 22.748], [0.096, 9.769, 22.757], [6.121, 8.025, 22.716], [0.809, 4.518, 24.522], [4.128, 4.535, 21.752], [4.077, 0.975, 21.608], [8.877, 0.78, 19.654], [9.013, 4.985, 19.759], [6.015, 2.528, 19.026], [1.812, 5.875, 17.945], [9.534, 8.024, 23.458], [1.39, 9.989, 19.965], [3.176, 4.525, 23.634], [9.924, 9.473, 19.739], [7.304, 1.089, 18.203], [10.096, 6.758, 19.699], [5.215, 0.837, 19.567], [10.28, 0.484, 15.331], [8.756, 3.926, 14.828], [4.991, 9.679, 21.333], [0.808, 1.024, 24.531], [8.31, 0.817, 16.301], [6.732, 9.998, 16.459], [5.027, 5.379, 12.924], [0.27, 1.387, 20.153], [1.848, 2.77, 23.682], [0.807, 8.018, 24.529], [7.393, 9.618, 19.998], [0.96, 1.297, 16.731], [3.076, 4.557, 19.917], [9.755, 5.512, 15.516], [2.648, 2.828, 21.826], [5.301, 7.911, 13.407], [5.52, 7.847, 17.916], [9.73, 1.091, 17.764], [10.359, 6.923, 14.601], [8.078, 7.992, 17.951], [4.812, 5.232, 18.038], [9.619, 8.351, 15.081], [9.668, 9.775, 14.169], [6.407, 9.806, 12.361], [10.225, 3.789, 13.114], [6.677, 7.52, 15.459], [2.852, 8.633, 17.102], [7.854, 2.656, 15.956], [7.65, 6.469, 20.152], [5.694, 6.379, 14.322], [6.016, 3.69, 12.755], [1.519, 6.82, 15.318], [8.697, 8.037, 19.77], [1.658, 2.941, 13.762], [2.798, 3.81, 12.186], [10.128, 6.546, 12.919], [2.643, 6.316, 13.024]]}, "structure_after_r2SCAN": {"cell_angstrom": [10.5, 10.5, 30.0], "elements": "O O Si O Si Si Si O O O O Si O O O O O O O Si O Si O Si O Si Si O O Si O Si O O O O O Si O O Si O Si Si O O Si O O O O Si Si O O O Si O Si O O O O O O O O Si O Si Si O O O O O Hf O O Hf Hf Hf O O Hf O O O O O Hf O O Hf Hf Hf Hf O O O O O Hf O Hf O O O Hf O O O O O O O Hf Hf Hf Hf Hf O Hf Hf O O O O O O Hf O O Hf O O O Hf O O Hf O O O O O O Al O Po O Al O O O Po O O Al Po O Al Po O O O", "tags": "1010111001001001011010101001001001000011101110100000010011100111011000101121211111112112222112121211112112212112222211111121211111112111122111111111111111111111111111", "positions_angstrom": [[3.935, 9.34, 11.418], [4.858, 1.587, 7.938], [4.836, 6.669, 9.806], [4.294, 5.002, 7.016], [10.48, 10.478, 11.334], [2.992, 0.135, 11.336], [2.747, 6.067, 14.546], [9.667, 4.363, 6.42], [8.791, 8.791, 8.564], [1.505, 10.303, 10.807], [9.619, 6.216, 8.084], [8.195, 3.984, 7.041], [1.179, 5.47, 10.981], [8.882, 0.385, 5.469], [7.023, 5.058, 6.685], [10.5, 1.392, 12.244], [2.601, 3.229, 6.205], [10.126, 9.436, 12.466], [6.752, 4.021, 10.862], [2.325, 1.642, 6.305], [0.531, 4.407, 20.224], [7.65, 1.052, 6.315], [1.586, 10.05, 17.711], [9.894, 7.629, 8.82], [4.192, 6.275, 15.252], [5.708, 5.776, 7.273], [1.197, 8.036, 6.544], [8.124, 2.696, 13.14], [0.794, 8.129, 8.142], [0.125, 5.529, 6.99], [4.215, 10.016, 17.476], [8.999, 10.402, 8.57], [2.305, 1.253, 7.908], [3.802, 5.688, 10.557], [0.942, 1.291, 5.563], [7.701, 0.554, 7.867], [5.988, 5.991, 8.861], [3.509, 1.893, 8.815], [5.706, 7.595, 10.785], [9.139, 2.844, 10.719], [2.661, 5.326, 11.639], [0.524, 9.231, 5.692], [5.366, 8.706, 11.895], [6.948, 7.272, 17.028], [2.885, 0.681, 12.901], [8.339, 3.732, 8.638], [3.381, 0.288, 14.464], [3.242, 3.494, 8.825], [4.696, 9.592, 7.381], [5.389, 7.23, 6.611], [7.774, 2.646, 6.262], [4.857, 0.524, 6.68], [4.173, 8.086, 7.289], [8.979, 5.379, 10.805], [3.883, 7.493, 8.783], [3.593, 0.827, 5.696], [8.253, 4.089, 10.198], [2.269, 4.507, 14.941], [10.274, 6.228, 11.352], [1.544, 5.079, 7.65], [6.196, 0.616, 5.782], [7.088, 4.922, 14.158], [3.583, 1.272, 10.317], [10.173, 7.538, 10.396], [0.556, 6.672, 5.924], [9.434, 0.211, 10.114], [8.12, 0.048, 14.267], [10.387, 0.167, 6.049], [2.803, 8.039, 6.428], [2.924, 4.26, 7.42], [9.466, 2.623, 12.242], [10.269, 0.291, 7.66], [5.194, 2.74, 21.023], [8.582, 0.876, 21.605], [6.211, 4.503, 22.593], [2.834, 1.025, 19.887], [1.936, 6.249, 23.57], [5.1, 6.308, 21.172], [6.765, 5.637, 17.073], [1.646, 6.187, 19.769], [0.701, 4.61, 16.833], [6.448, 9.48, 14.371], [5.038, 3.267, 17.356], [8.648, 8.105, 21.606], [9.621, 1.001, 23.348], [9.572, 4.355, 17.862], [2.594, 9.654, 21.656], [6.209, 1.003, 22.6], [8.407, 2.75, 23.694], [3.266, 8.001, 23.531], [7.099, 6.255, 21.975], [2.754, 9.426, 15.075], [1.585, 2.912, 17.796], [1.936, 9.747, 23.573], [4.2, 7.979, 21.8], [7.1, 2.752, 21.975], [1.779, 2.829, 19.85], [8.405, 6.245, 23.69], [0.244, 2.981, 15.528], [4.968, 0.301, 14.467], [2.674, 1.52, 15.294], [7.875, 2.701, 20.002], [9.623, 4.501, 23.335], [2.417, 8.128, 19.459], [6.075, 9.839, 18.274], [3.262, 0.999, 23.521], [0.185, 2.743, 22.631], [6.006, 4.522, 19.476], [7.1, 9.753, 21.978], [8.568, 4.53, 21.625], [2.64, 6.342, 21.658], [8.405, 9.747, 23.7], [0.184, 6.248, 22.634], [0.183, 9.747, 22.643], [6.209, 8.003, 22.602], [0.896, 4.496, 24.407], [4.222, 4.516, 21.65], [4.177, 0.952, 21.498], [8.965, 0.754, 19.555], [9.105, 4.975, 19.669], [6.109, 2.508, 18.909], [1.891, 5.85, 17.83], [9.621, 8.001, 23.343], [1.48, 9.969, 19.882], [3.264, 4.503, 23.519], [10.018, 9.448, 19.629], [7.389, 1.057, 18.104], [10.193, 6.737, 19.58], [5.308, 0.829, 19.463], [10.375, 0.443, 15.236], [8.806, 3.935, 14.786], [5.086, 9.648, 21.202], [0.896, 1.001, 24.417], [8.378, 0.804, 16.215], [6.786, 9.998, 16.362], [5.114, 5.41, 12.843], [0.36, 1.359, 20.049], [1.935, 2.748, 23.568], [0.895, 7.995, 24.415], [7.487, 9.582, 19.888], [1.027, 1.263, 16.662], [3.176, 4.532, 19.795], [9.848, 5.498, 15.474], [2.748, 2.81, 21.717], [5.289, 7.956, 13.371], [5.596, 7.821, 17.841], [9.806, 1.075, 17.665], [10.386, 6.932, 14.566], [8.156, 7.971, 17.84], [4.92, 5.188, 17.948], [9.555, 8.326, 15.006], [9.703, 9.751, 14.106], [6.472, 9.783, 12.28], [10.291, 3.776, 13.086], [6.698, 7.532, 15.376], [2.922, 8.625, 17.016], [7.904, 2.636, 15.879], [7.738, 6.462, 20.039], [5.702, 6.412, 14.254], [6.063, 3.712, 12.754], [1.564, 6.934, 15.209], [8.783, 8.019, 19.659], [1.686, 2.925, 13.736], [2.841, 3.785, 12.185], [10.159, 6.518, 12.898], [2.676, 6.3, 12.947]]}, "run_times": ["melt and quench of 2 cells with the learned potential PET-MAD, 64 runs (166 atoms): 2,505 to 5,119 s each on 4 vCPUs (AMD EPYC, Intel Xeon).", "r²SCAN relaxation, 127 runs (166 atoms): 404 to 3,787 s each on 16 vCPUs (AMD EPYC, Intel Xeon).", "HSE06 single point, 4 runs (166 atoms): 652 to 1,815 s each on 16 vCPUs (AMD EPYC, Intel Xeon)."]}